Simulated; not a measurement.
{"material": "Pd₂B on Si(001)", "family": "metallic compounds on silicon and germanium", "design": {"semiconductor": "Si", "face": "(001)", "contact": "Pd2B"}, "name": "Pd₂B on Si(001)", "semiconductor": "Si", "semiconductor_face": "(001)", "contact": "Pd2B", "contact_structure": "relaxed from COD 1511294", "contact_space_group": "Pnnm", "spin": "none, so any magnetic order is left out", "terminating_element": null, "segregated_element": null, "method": "Periodic cells of alternating semiconductor and contact, each with two interfaces and its own orientation of the contact, which takes the strain. The learned potential PET-MAD chose each cell's endings and arrangement. Our DFT code then relaxed all but the semiconductor's middle in r²SCAN (PAW, 480 eV). A barrier joins r²SCAN's Fermi level to the bulk's HSE06 band edges through the electrostatic potential in that middle, with spin–orbit coupling in the valence edge. It and the interface energy are means of the cell's two interfaces. The interface energy is against the bulk semiconductor and the strained contact, whose strain energy is the learned potential's, at the chemical potentials given, which are in the middle of any range that is left free, and against the pure element for any added atoms. That with no reservoir has each cell at the potentials that favour it least, of those that the two crystals allow. A relaxation has settled once its forces are under 0.12 eV/Å and the next step promises under 0.03 eV, or once they are under 0.35 eV/Å and two steps have gained under 0.03 eV.", "check_against_measurements": {"summary": "This method failed its comparison with measurements on such contacts. Against published barriers of 12 compound contacts on Si and Ge, half of them sputtered nitrides and most with one reading, it was 0.30 eV off (root mean square). The difference between two contacts was 0.36 eV off, which is worse than the 0.26 eV of predicting none, and had the right sign in only 7 of 18 pairs that differ by 0.2 eV or more. Three of the nitrides, including the worst miss, had an amorphous layer at the interface, which the calculation lacks, but it fails without them too. SiGe and interface energies are unchecked. So these values are this method's, and aren't known to be a real contact's.", "properties": {}}, "notes": ["every interface is clean and at 0 K; the search lets the outer 3 to 4 Å of each crystal mix, which for a reactive metal can take up most or all of the contact, as that may be only 11 Å thick", "the search is short and can miss the lowest arrangement, and the barriers have no image lowering or band bending", "the k-mesh is shifted to leave out the zone's centre, so states at a band's very edge aren't sampled; a negative barrier means that the Fermi level lies in the band, and its size is rough", "VASP supplied the band edges' small steps from the k-mesh to the true extrema, and the spin–orbit shift"], "caution": "Some of these results are doubtful; see the notes after them.", "electron_barrier_eV": 0.59, "hole_barrier_eV": 0.53, "hse06_band_gap_eV": 1.12, "interface_energy_J_per_m2": 0.04, "interface_energy_with_no_reservoir_J_per_m2": 0.36, "values_are": "means over the cells", "cells_without_a_result": 0, "barrier_standard_error_eV": 0.07, "barrier_standard_error_is": "from the 0.14 eV by which such a contact's cells usually scatter", "chemical_potentials_against_the_elements_eV": {"Si": 0.0, "Pd": -0.21, "B": -0.43}, "cells": [{"contact_face": "(101)", "contact_strains_percent": [5.9, -4.0], "area_angstrom2": 59.2, "formula": "B16Pd44Si64", "electron_barrier_eV": 0.53, "hole_barrier_eV": 0.59, "interface_energy_J_per_m2": -0.07, "depth_of_the_deepest_atom_whose_bonding_differs_from_the_bulks_angstrom": 4.1, "k_mesh": [4, 4, 1], "largest_force_eV_per_angstrom": 0.104, "relaxation_settled": true, "thickest_mixed_layer_angstrom": 2.2, "contact_atoms": 60, "contact_atoms_over_3.6_angstrom_from_the_semiconductors": 27, "structure_from_the_learned_potential": {"lattice_angstrom": [[7.693, 0.0, 0.0], [0.0, 7.693, 0.0], [3.81, -1.479, 34.017]], "species": ["Pd", "Pd", "Pd", "Pd", "B", "B", "B", "B", "Pd", "Pd", "Pd", "Pd", "Pd", "Si", "Pd", "Pd", "Pd", "Si", "Si", "Si", "Pd", "Pd", "Si", "Si", "Si", "Si", "Si", "Si", "Si", "Si", "Si", "Si", "Si", "Si", "Si", "Si", "Si", "Si", "Si", "Si", "Si", "Si", "Si", "Si", "Si", "Si", "Si", "Si", "Si", "Si", "Si", "Si", "Si", "Si", "Si", "Si", "Si", "Si", "Si", "Si", "Si", "Si", "Si", "Si", "Si", "Si", "Si", "Si", "Si", "Si", "Si", "Si", "Si", "Si", "Si", "Si", "Si", "Si", "Pd", "Pd", "Si", "Si", "Pd", "Si", "Pd", "Pd", "Si", "Pd", "Pd", "Pd", "Pd", "Pd", "B", "B", "B", "B", "Pd", "Pd", "Pd", "Pd", "Pd", "Pd", "Pd", "Pd", "B", "B", "B", "B", "Pd", "Pd", "Pd", "Pd", "Pd", "Pd", "Pd", "Pd", "B", "B", "B", "B", "Pd", "Pd", "Pd", "Pd"], "cartesian_positions_angstrom": [[1.161, 5.63, -13.894], [5.139, 1.68, -13.818], [0.016, 3.016, -13.712], [3.826, 6.668, -13.648], [5.741, 3.606, -13.14], [5.763, 7.437, -13.145], [2.008, 3.814, -13.159], [1.904, 7.392, -13.095], [2.559, 1.695, -12.694], [6.356, 5.492, -12.447], [-0.02, 0.318, -12.417], [3.886, 4.021, -12.134], [6.137, 2.714, -11.279], [0.8, 2.454, -11.281], [1.409, 4.777, -11.287], [5.109, 7.717, -11.15], [2.328, 7.389, -10.907], [3.771, 2.004, -10.543], [3.948, 5.654, -10.439], [7.464, 6.281, -10.41], [7.682, 0.927, -9.635], [7.73, 3.768, -9.137], [1.981, 5.696, -8.948], [2.067, 1.95, -8.86], [5.723, 5.763, -8.858], [5.628, 1.983, -8.888], [1.896, 7.654, -7.559], [5.744, 7.715, -7.522], [1.994, 3.838, -7.465], [5.758, 3.854, -7.464], [3.872, 3.858, -6.074], [3.819, -0.006, -6.139], [0.025, 3.841, -6.129], [-0.013, 0.003, -6.146], [3.846, 5.77, -4.76], [3.846, 1.923, -4.76], [0.0, 5.77, -4.76], [0.0, 1.923, -4.76], [5.77, 1.923, -3.4], [5.77, 5.77, -3.4], [1.923, 1.923, -3.4], [1.923, 5.77, -3.4], [5.77, 3.846, -2.04], [5.77, 7.693, -2.04], [1.923, 3.846, -2.04], [1.923, 7.693, -2.04], [0.0, 0.0, -0.68], [0.0, 3.846, -0.68], [3.846, 0.0, -0.68], [3.846, 3.846, -0.68], [0.0, 1.923, 0.68], [0.0, 5.77, 0.68], [3.846, 1.923, 0.68], [3.846, 5.77, 0.68], [1.923, 5.77, 2.04], [1.923, 1.923, 2.04], [5.77, 5.77, 2.04], [5.77, 1.923, 2.04], [1.923, 7.693, 3.4], [1.923, 3.846, 3.4], [5.77, 7.693, 3.4], [5.77, 3.846, 3.4], [3.846, 3.846, 4.76], [3.846, 0.0, 4.76], [0.0, 3.846, 4.76], [0.0, 0.0, 4.76], [3.885, 5.77, 6.118], [3.834, 1.918, 6.105], [7.697, 5.765, 6.158], [7.658, 1.925, 6.106], [1.883, 1.949, 7.45], [5.751, 1.889, 7.507], [1.979, 5.732, 7.495], [5.765, 5.793, 7.582], [1.98, 3.825, 8.912], [1.894, 0.002, 8.782], [5.666, 3.802, 8.887], [5.702, 0.029, 9.004], [3.756, 1.796, 9.315], [7.682, 5.005, 9.625], [0.148, 7.384, 10.326], [3.927, 3.874, 10.577], [5.116, 6.291, 10.97], [3.248, -0.008, 10.807], [2.346, 5.501, 11.225], [6.222, 1.197, 11.244], [6.697, 3.55, 11.204], [1.244, 2.852, 11.14], [3.682, 1.862, 12.23], [7.499, 5.596, 12.385], [1.28, 0.286, 12.4], [4.984, 4.23, 12.733], [5.588, 2.125, 13.141], [5.632, 6.211, 13.147], [1.722, 6.022, 13.212], [1.753, 2.232, 13.123], [3.69, 6.861, 13.672], [7.522, 2.917, 13.71], [2.41, 4.126, 13.819], [6.382, 0.29, 13.891], [6.326, 5.446, 15.046], [2.452, 1.594, 14.988], [1.252, 6.643, 15.12], [5.081, 2.744, 15.1], [6.981, 7.279, 15.809], [3.108, 3.45, 15.714], [6.972, 3.47, 15.704], [3.157, 7.357, 15.684], [5.02, 0.273, 16.425], [1.153, 4.114, 16.421], [7.656, 1.511, 16.378], [3.782, 5.372, 16.28], [7.564, 6.709, 17.736], [3.694, 2.898, 17.66], [2.504, 0.286, 17.605], [6.326, 4.125, 17.602], [0.539, 0.916, 18.323], [4.369, 4.842, 18.21], [0.491, 4.725, 18.353], [4.375, 0.938, 18.322], [6.276, 1.654, 18.924], [2.394, 5.442, 18.917], [1.189, 2.78, 19.03], [5.023, 6.673, 18.994]]}, "structure_relaxed_in_r2scan": {"lattice_angstrom": [[7.693, 0.0, 0.0], [0.0, 7.693, 0.0], [3.763, -1.533, 34.052]], "species": ["Pd", "Pd", "Pd", "Pd", "B", "B", "B", "B", "Pd", "Pd", "Pd", "Pd", "Pd", "Si", "Pd", "Pd", "Pd", "Si", "Si", "Si", "Pd", "Pd", "Si", "Si", "Si", "Si", "Si", "Si", "Si", "Si", "Si", "Si", "Si", "Si", "Si", "Si", "Si", "Si", "Si", "Si", "Si", "Si", "Si", "Si", "Si", "Si", "Si", "Si", "Si", "Si", "Si", "Si", "Si", "Si", "Si", "Si", "Si", "Si", "Si", "Si", "Si", "Si", "Si", "Si", "Si", "Si", "Si", "Si", "Si", "Si", "Si", "Si", "Si", "Si", "Si", "Si", "Si", "Si", "Pd", "Pd", "Si", "Si", "Pd", "Si", "Pd", "Pd", "Si", "Pd", "Pd", "Pd", "Pd", "Pd", "B", "B", "B", "B", "Pd", "Pd", "Pd", "Pd", "Pd", "Pd", "Pd", "Pd", "B", "B", "B", "B", "Pd", "Pd", "Pd", "Pd", "Pd", "Pd", "Pd", "Pd", "B", "B", "B", "B", "Pd", "Pd", "Pd", "Pd"], "cartesian_positions_angstrom": [[1.162, 5.621, -13.908], [5.089, 1.686, -13.825], [-0.042, 2.967, -13.762], [3.836, 6.689, -13.681], [5.719, 3.617, -13.174], [5.777, 7.443, -13.172], [1.925, 3.779, -13.159], [1.922, 7.414, -13.157], [2.524, 1.708, -12.683], [6.323, 5.493, -12.438], [0.002, 0.263, -12.421], [3.854, 4.05, -12.205], [6.062, 2.735, -11.279], [0.718, 2.539, -11.386], [1.421, 4.828, -11.315], [5.135, 7.743, -11.164], [2.392, 7.376, -10.944], [3.757, 1.96, -10.531], [3.983, 5.644, -10.439], [7.458, 6.255, -10.378], [7.728, 0.943, -9.745], [7.721, 3.759, -9.21], [1.97, 5.715, -8.989], [2.065, 1.967, -8.842], [5.72, 5.752, -8.858], [5.691, 1.95, -8.89], [1.892, 7.655, -7.571], [5.749, 7.695, -7.501], [1.976, 3.862, -7.477], [5.763, 3.825, -7.461], [3.86, 3.859, -6.09], [3.815, -0.005, -6.141], [0.02, 3.844, -6.114], [-0.008, -0.006, -6.141], [3.846, 5.77, -4.76], [3.846, 1.923, -4.76], [0.0, 5.77, -4.76], [0.0, 1.923, -4.76], [5.77, 1.923, -3.4], [5.77, 5.77, -3.4], [1.923, 1.923, -3.4], [1.923, 5.77, -3.4], [5.77, 3.846, -2.04], [5.77, 7.693, -2.04], [1.923, 3.846, -2.04], [1.923, 7.693, -2.04], [0.0, 0.0, -0.68], [0.0, 3.846, -0.68], [3.846, 0.0, -0.68], [3.846, 3.846, -0.68], [0.0, 1.923, 0.68], [0.0, 5.77, 0.68], [3.846, 1.923, 0.68], [3.846, 5.77, 0.68], [1.923, 5.77, 2.04], [1.923, 1.923, 2.04], [5.77, 5.77, 2.04], [5.77, 1.923, 2.04], [1.923, 7.693, 3.4], [1.923, 3.846, 3.4], [5.77, 7.693, 3.4], [5.77, 3.846, 3.4], [3.846, 3.846, 4.76], [3.846, 0.0, 4.76], [0.0, 3.846, 4.76], [0.0, 0.0, 4.76], [3.896, 5.781, 6.115], [3.835, 1.929, 6.108], [7.688, 5.773, 6.148], [7.65, 1.925, 6.111], [1.882, 1.973, 7.455], [5.739, 1.918, 7.522], [1.975, 5.74, 7.451], [5.773, 5.851, 7.584], [1.962, 3.874, 8.916], [1.857, -0.008, 8.756], [5.686, 3.854, 8.861], [5.686, 0.082, 9.06], [3.681, 1.855, 9.307], [7.659, 4.94, 9.731], [0.156, 7.338, 10.322], [3.982, 3.906, 10.553], [5.085, 6.327, 11.046], [3.209, -0.016, 10.729], [2.36, 5.453, 11.251], [6.285, 1.144, 11.287], [6.769, 3.475, 11.298], [1.313, 2.809, 11.148], [3.739, 1.802, 12.252], [7.507, 5.596, 12.44], [1.334, 0.265, 12.389], [5.018, 4.185, 12.727], [5.642, 2.114, 13.167], [5.622, 6.162, 13.218], [1.747, 6.02, 13.236], [1.816, 2.208, 13.146], [3.701, 6.848, 13.714], [7.584, 2.892, 13.738], [2.444, 4.116, 13.837], [6.394, 0.269, 13.908], [6.322, 5.423, 15.086], [2.458, 1.581, 15.026], [1.242, 6.625, 15.145], [5.098, 2.716, 15.12], [6.994, 7.283, 15.813], [3.138, 3.453, 15.717], [6.98, 3.459, 15.722], [3.15, 7.338, 15.708], [5.028, 0.242, 16.442], [1.17, 4.082, 16.448], [7.652, 1.507, 16.398], [3.793, 5.361, 16.31], [7.535, 6.684, 17.749], [3.676, 2.853, 17.665], [2.471, 0.27, 17.617], [6.302, 4.108, 17.616], [0.499, 0.886, 18.344], [4.335, 4.783, 18.244], [0.477, 4.706, 18.36], [4.366, 0.898, 18.32], [6.237, 1.637, 18.952], [2.377, 5.426, 18.929], [1.17, 2.755, 19.029], [5.009, 6.629, 18.994]]}}, {"contact_face": "(010)", "contact_strains_percent": [4.0, -4.1], "area_angstrom2": 74.0, "formula": "B20Pd54Si80", "electron_barrier_eV": 0.59, "hole_barrier_eV": 0.53, "interface_energy_J_per_m2": -0.02, "depth_of_the_deepest_atom_whose_bonding_differs_from_the_bulks_angstrom": 4.1, "k_mesh": [6, 2, 1], "largest_force_eV_per_angstrom": 0.083, "relaxation_settled": true, "thickest_mixed_layer_angstrom": 1.0, "contact_atoms": 74, "contact_atoms_over_3.6_angstrom_from_the_semiconductors": 44, "structure_from_the_learned_potential": {"lattice_angstrom": [[3.846, 3.846, 0.0], [-11.539, 7.693, 0.0], [-2.437, 4.025, 34.2]], "species": ["Pd", "Pd", "Pd", "Pd", "Pd", "B", "B", "B", "B", "B", "Pd", "Pd", "Pd", "Pd", "Pd", "Pd", "Pd", "Pd", "Pd", "Pd", "Si", "Si", "Si", "Si", "Si", "Pd", "Si", "Pd", "Si", "Si", "Si", "Si", "Si", "Si", "Si", "Si", "Si", "Si", "Si", "Si", "Si", "Si", "Si", "Si", "Si", "Si", "Si", "Si", "Si", "Si", "Si", "Si", "Si", "Si", "Si", "Si", "Si", "Si", "Si", "Si", "Si", "Si", "Si", "Si", "Si", "Si", "Si", "Si", "Si", "Si", "Si", "Si", "Si", "Si", "Si", "Si", "Si", "Si", "Si", "Si", "Si", "Si", "Si", "Si", "Si", "Si", "Si", "Si", "Si", "Si", "Si", "Si", "Si", "Si", "Si", "Si", "Pd", "Si", "Pd", "Si", "Si", "Si", "Si", "Si", "Pd", "Pd", "Pd", "Pd", "Pd", "Pd", "Pd", "Pd", "Pd", "Pd", "B", "B", "B", "B", "B", "Pd", "Pd", "Pd", "Pd", "Pd", "Pd", "Pd", "Pd", "Pd", "Pd", "B", "B", "B", "B", "B", "Pd", "Pd", "Pd", "Pd", "Pd", "Pd", "Pd", "Pd", "Pd", "Pd", "B", "B", "B", "B", "B", "Pd", "Pd", "Pd", "Pd", "Pd"], "cartesian_positions_angstrom": [[-2.042, 7.076, -14.067], [0.22, 1.646, -14.013], [-5.131, 7.857, -14.021], [-2.839, 2.426, -13.996], [-8.158, 8.633, -13.969], [-3.841, 6.339, -13.352], [-0.79, 5.559, -13.272], [-9.975, 7.875, -13.246], [2.256, 4.7, -13.222], [-6.918, 7.059, -13.244], [-5.546, 5.535, -12.505], [-2.559, 4.888, -12.481], [-7.881, 10.994, -12.379], [-8.694, 6.32, -12.448], [0.398, 3.968, -12.429], [-9.701, 8.993, -11.476], [-1.651, 1.972, -11.449], [-4.469, 3.069, -11.434], [-3.622, 7.485, -11.414], [-6.524, 7.85, -11.328], [-7.654, 9.66, -10.381], [-4.222, 5.341, -10.398], [-7.654, 5.793, -10.304], [0.212, 2.724, -10.28], [0.185, 5.125, -10.125], [-2.074, 4.272, -9.772], [-2.166, 6.652, -9.638], [0.015, 0.38, -9.461], [-5.754, 9.686, -8.943], [-9.515, 9.664, -8.875], [-1.877, 1.848, -8.762], [-5.839, 5.886, -8.798], [-5.83, 3.916, -7.547], [-9.602, 7.717, -7.503], [-5.757, 7.806, -7.496], [2.006, 3.797, -7.408], [-1.947, 3.799, -7.464], [3.908, 3.842, -6.076], [-3.854, 7.694, -6.131], [-7.67, 7.707, -6.13], [-0.006, 3.852, -6.138], [-3.891, 3.839, -6.161], [0.0, 1.923, -4.76], [-7.693, 5.77, -4.76], [-7.693, 9.616, -4.76], [0.0, 5.77, -4.76], [-3.846, 5.77, -4.76], [-5.77, 9.616, -3.4], [-1.923, 5.77, -3.4], [-5.77, 5.77, -3.4], [1.923, 1.923, -3.4], [-1.923, 1.923, -3.4], [-9.616, 7.693, -2.04], [-1.923, 7.693, -2.04], [-5.77, 7.693, -2.04], [1.923, 3.846, -2.04], [-1.923, 3.846, -2.04], [-3.846, 7.693, -0.68], [0.0, 3.846, -0.68], [-3.846, 3.846, -0.68], [-7.693, 7.693, -0.68], [3.846, 3.846, -0.68], [-7.693, 5.77, 0.68], [0.0, 5.77, 0.68], [-3.846, 5.77, 0.68], [-7.693, 9.616, 0.68], [0.0, 1.923, 0.68], [-1.923, 5.77, 2.04], [1.923, 1.923, 2.04], [-1.923, 1.923, 2.04], [-5.77, 5.77, 2.04], [-5.77, 9.616, 2.04], [-1.923, 7.693, 3.4], [1.923, 3.846, 3.4], [-1.923, 3.846, 3.4], [-5.77, 7.693, 3.4], [-9.616, 7.693, 3.4], [0.0, 3.846, 4.76], [-7.693, 7.693, 4.76], [3.846, 3.846, 4.76], [-3.846, 3.846, 4.76], [-3.846, 7.693, 4.76], [0.045, 5.77, 6.134], [-7.725, 9.606, 6.122], [0.008, 1.928, 6.184], [-3.85, 5.782, 6.119], [-7.731, 5.759, 6.083], [-5.802, 9.48, 7.429], [-1.89, 5.882, 7.469], [-5.815, 5.83, 7.407], [-9.595, 9.471, 7.545], [-1.915, 2.012, 7.57], [-9.575, 7.481, 8.768], [-5.885, 4.01, 8.812], [-1.921, 4.017, 8.89], [-5.868, 7.647, 8.863], [-0.199, 6.435, 9.412], [2.071, 2.802, 9.659], [-1.659, 1.298, 9.806], [-3.909, 7.265, 10.074], [-3.882, 4.872, 10.251], [-7.755, 7.397, 10.241], [-11.209, 7.691, 10.406], [-0.078, 4.204, 10.392], [-5.078, 8.897, 11.436], [0.549, 2.225, 11.428], [-8.076, 9.464, 11.462], [-5.876, 4.252, 11.429], [-2.316, 3.515, 11.505], [-3.83, 6.135, 12.372], [-6.984, 6.896, 12.431], [-10.006, 7.553, 12.563], [-0.605, 5.499, 12.372], [2.266, 4.527, 12.557], [-5.144, 7.66, 13.144], [-2.714, 2.33, 13.256], [-2.019, 6.911, 13.189], [0.236, 1.335, 13.369], [-8.22, 8.372, 13.337], [-0.895, 3.057, 13.965], [-4.067, 3.826, 13.971], [-3.354, 8.361, 13.997], [-6.423, 9.095, 14.082], [2.028, 2.188, 14.093], [-2.154, 5.713, 14.952], [0.946, 5.006, 15.071], [-5.274, 6.425, 14.939], [-8.35, 7.186, 15.088], [0.13, 0.291, 15.155], [-3.95, 4.971, 15.772], [-0.872, 4.228, 15.766], [-7.027, 5.669, 15.795], [-6.273, 10.261, 15.874], [2.161, 3.415, 15.845], [-5.724, 4.187, 16.59], [-2.646, 3.502, 16.616], [-4.958, 8.736, 16.591], [-8.084, 9.549, 16.602], [0.374, 2.697, 16.598], [-3.818, 6.091, 17.59], [-0.716, 5.392, 17.571], [-6.898, 6.835, 17.593], [-9.994, 7.641, 17.637], [2.322, 4.598, 17.643], [-2.04, 6.844, 18.384], [-2.789, 2.28, 18.408], [-5.114, 7.576, 18.385], [-8.183, 8.387, 18.358], [0.277, 1.509, 18.388], [-3.337, 8.348, 19.174], [-4.115, 3.744, 19.209], [-6.382, 9.125, 19.116], [2.077, 2.236, 19.158], [-0.994, 3.046, 19.174]]}, "structure_relaxed_in_r2scan": {"lattice_angstrom": [[3.846, 3.846, 0.0], [-11.539, 7.693, 0.0], [-2.437, 4.004, 34.2]], "species": ["Pd", "Pd", "Pd", "Pd", "Pd", "B", "B", "B", "B", "B", "Pd", "Pd", "Pd", "Pd", "Pd", "Pd", "Pd", "Pd", "Pd", "Pd", "Si", "Si", "Si", "Si", "Si", "Pd", "Si", "Pd", "Si", "Si", "Si", "Si", "Si", "Si", "Si", "Si", "Si", "Si", "Si", "Si", "Si", "Si", "Si", "Si", "Si", "Si", "Si", "Si", "Si", "Si", "Si", "Si", "Si", "Si", "Si", "Si", "Si", "Si", "Si", "Si", "Si", "Si", "Si", "Si", "Si", "Si", "Si", "Si", "Si", "Si", "Si", "Si", "Si", "Si", "Si", "Si", "Si", "Si", "Si", "Si", "Si", "Si", "Si", "Si", "Si", "Si", "Si", "Si", "Si", "Si", "Si", "Si", "Si", "Si", "Si", "Si", "Pd", "Si", "Pd", "Si", "Si", "Si", "Si", "Si", "Pd", "Pd", "Pd", "Pd", "Pd", "Pd", "Pd", "Pd", "Pd", "Pd", "B", "B", "B", "B", "B", "Pd", "Pd", "Pd", "Pd", "Pd", "Pd", "Pd", "Pd", "Pd", "Pd", "B", "B", "B", "B", "B", "Pd", "Pd", "Pd", "Pd", "Pd", "Pd", "Pd", "Pd", "Pd", "Pd", "B", "B", "B", "B", "B", "Pd", "Pd", "Pd", "Pd", "Pd"], "cartesian_positions_angstrom": [[-2.031, 7.09, -14.109], [0.25, 1.678, -13.992], [-5.134, 7.872, -14.035], [-2.821, 2.463, -14.01], [-8.167, 8.661, -13.95], [-3.83, 6.389, -13.337], [-0.78, 5.615, -13.275], [-9.978, 7.874, -13.211], [2.277, 4.738, -13.222], [-6.926, 7.069, -13.245], [-5.545, 5.564, -12.511], [-2.557, 4.929, -12.483], [-7.89, 11.034, -12.35], [-8.706, 6.321, -12.432], [0.384, 4.023, -12.441], [-9.668, 9.018, -11.459], [-1.649, 2.017, -11.47], [-4.456, 3.119, -11.421], [-3.622, 7.525, -11.407], [-6.59, 7.894, -11.354], [-7.628, 9.739, -10.323], [-4.211, 5.372, -10.404], [-7.65, 5.821, -10.28], [0.227, 2.781, -10.326], [0.168, 5.169, -10.117], [-2.055, 4.246, -9.793], [-2.168, 6.616, -9.62], [-0.015, 0.551, -9.506], [-5.713, 9.612, -8.909], [-9.529, 9.599, -8.875], [-1.906, 1.841, -8.737], [-5.827, 5.86, -8.783], [-5.826, 3.899, -7.528], [-9.621, 7.667, -7.501], [-5.746, 7.763, -7.468], [1.99, 3.756, -7.427], [-1.95, 3.788, -7.464], [3.889, 3.833, -6.081], [-3.846, 7.69, -6.111], [-7.683, 7.697, -6.131], [-0.005, 3.847, -6.142], [-3.886, 3.847, -6.157], [0.0, 1.923, -4.76], [-7.693, 5.77, -4.76], [-7.693, 9.616, -4.76], [0.0, 5.77, -4.76], [-3.846, 5.77, -4.76], [-5.77, 9.616, -3.4], [-1.923, 5.77, -3.4], [-5.77, 5.77, -3.4], [1.923, 1.923, -3.4], [-1.923, 1.923, -3.4], [-9.616, 7.693, -2.04], [-1.923, 7.693, -2.04], [-5.77, 7.693, -2.04], [1.923, 3.846, -2.04], [-1.923, 3.846, -2.04], [-3.846, 7.693, -0.68], [0.0, 3.846, -0.68], [-3.846, 3.846, -0.68], [-7.693, 7.693, -0.68], [3.846, 3.846, -0.68], [-7.693, 5.77, 0.68], [0.0, 5.77, 0.68], [-3.846, 5.77, 0.68], [-7.693, 9.616, 0.68], [0.0, 1.923, 0.68], [-1.923, 5.77, 2.04], [1.923, 1.923, 2.04], [-1.923, 1.923, 2.04], [-5.77, 5.77, 2.04], [-5.77, 9.616, 2.04], [-1.923, 7.693, 3.4], [1.923, 3.846, 3.4], [-1.923, 3.846, 3.4], [-5.77, 7.693, 3.4], [-9.616, 7.693, 3.4], [0.0, 3.846, 4.76], [-7.693, 7.693, 4.76], [3.846, 3.846, 4.76], [-3.846, 3.846, 4.76], [-3.846, 7.693, 4.76], [0.022, 5.758, 6.134], [-7.723, 9.607, 6.114], [0.022, 1.92, 6.172], [-3.85, 5.778, 6.122], [-7.731, 5.758, 6.085], [-5.807, 9.48, 7.428], [-1.909, 5.857, 7.484], [-5.816, 5.807, 7.414], [-9.588, 9.487, 7.54], [-1.91, 2.016, 7.525], [-9.577, 7.493, 8.756], [-5.897, 3.993, 8.831], [-1.942, 3.978, 8.906], [-5.89, 7.639, 8.855], [-0.188, 6.464, 9.412], [2.078, 2.866, 9.641], [-1.63, 1.378, 9.787], [-3.932, 7.284, 10.082], [-3.912, 4.904, 10.243], [-7.765, 7.421, 10.236], [-11.202, 7.701, 10.4], [-0.079, 4.224, 10.37], [-5.036, 8.944, 11.47], [0.551, 2.267, 11.421], [-8.075, 9.503, 11.452], [-5.882, 4.274, 11.437], [-2.36, 3.543, 11.5], [-3.851, 6.156, 12.379], [-6.966, 6.942, 12.424], [-10.014, 7.578, 12.565], [-0.623, 5.498, 12.352], [2.259, 4.549, 12.528], [-5.128, 7.686, 13.17], [-2.738, 2.33, 13.251], [-2.015, 6.91, 13.179], [0.234, 1.373, 13.351], [-8.205, 8.412, 13.312], [-0.924, 3.073, 13.958], [-4.07, 3.834, 13.962], [-3.33, 8.386, 13.994], [-6.41, 9.113, 14.099], [2.034, 2.201, 14.107], [-2.144, 5.69, 14.918], [0.945, 5.005, 15.06], [-5.255, 6.436, 14.946], [-8.34, 7.192, 15.057], [0.133, 0.304, 15.139], [-3.937, 4.967, 15.772], [-0.864, 4.22, 15.772], [-7.015, 5.675, 15.783], [-6.256, 10.287, 15.869], [2.174, 3.43, 15.842], [-5.712, 4.192, 16.594], [-2.641, 3.507, 16.63], [-4.94, 8.776, 16.613], [-8.07, 9.567, 16.601], [0.386, 2.703, 16.604], [-3.804, 6.109, 17.572], [-0.727, 5.416, 17.557], [-6.878, 6.876, 17.556], [-9.987, 7.654, 17.629], [2.313, 4.623, 17.63], [-2.037, 6.86, 18.4], [-2.795, 2.275, 18.422], [-5.104, 7.585, 18.383], [-8.171, 8.418, 18.346], [0.269, 1.507, 18.388], [-3.329, 8.365, 19.172], [-4.1, 3.733, 19.24], [-6.379, 9.134, 19.131], [2.068, 2.248, 19.15], [-0.992, 3.04, 19.196]]}}, {"contact_face": "(010)", "contact_strains_percent": [3.3, -3.4], "area_angstrom2": 88.8, "formula": "B24Pd64Si96", "electron_barrier_eV": 0.65, "hole_barrier_eV": 0.47, "interface_energy_J_per_m2": 0.15, "rough_electron_barriers_at_the_semiconductors_upper_and_lower_faces_from_the_field_in_its_middle_eV": [0.57, 0.72], "depth_of_the_deepest_atom_whose_bonding_differs_from_the_bulks_angstrom": 4.2, "k_mesh": [4, 2, 1], "largest_force_eV_per_angstrom": 0.077, "relaxation_settled": true, "thickest_mixed_layer_angstrom": 2.5, "contact_atoms": 88, "contact_atoms_over_3.6_angstrom_from_the_semiconductors": 47, "structure_from_the_learned_potential": {"lattice_angstrom": [[7.693, 0.0, 0.0], [0.0, 11.539, 0.0], [1.544, 4.255, 34.252]], "species": ["Pd", "Pd", "Pd", "Pd", "Pd", "Pd", "B", "B", "B", "B", "B", "B", "Pd", "Pd", "Pd", "Pd", "Pd", "Pd", "Si", "Pd", "Pd", "Pd", "Pd", "Pd", "Si", "Pd", "Si", "Si", "Si", "Si", "Pd", "Pd", "Si", "Si", "Si", "Si", "Si", "Si", "Si", "Si", "Si", "Si", "Si", "Si", "Si", "Si", "Si", "Si", "Si", "Si", "Si", "Si", "Si", "Si", "Si", "Si", "Si", "Si", "Si", "Si", "Si", "Si", "Si", "Si", "Si", "Si", "Si", "Si", "Si", "Si", "Si", "Si", "Si", "Si", "Si", "Si", "Si", "Si", "Si", "Si", "Si", "Si", "Si", "Si", "Si", "Si", "Si", "Si", "Si", "Si", "Si", "Si", "Si", "Si", "Si", "Si", "Si", "Si", "Si", "Si", "Si", "Si", "Si", "Si", "Si", "Si", "Si", "Si", "Si", "Si", "Si", "Si", "Si", "Si", "Si", "Si", "Pd", "Pd", "Si", "Si", "Si", "Si", "Si", "Si", "Pd", "Pd", "Pd", "Pd", "Pd", "Pd", "Pd", "Pd", "Pd", "Pd", "Pd", "Pd", "B", "B", "B", "B", "B", "B", "Pd", "Pd", "Pd", "Pd", "Pd", "Pd", "Pd", "Pd", "Pd", "Pd", "Pd", "Pd", "B", "B", "B", "B", "B", "B", "Pd", "Pd", "Pd", "Pd", "Pd", "Pd", "Pd", "Pd", "Pd", "Pd", "Pd", "Pd", "B", "B", "B", "B", "B", "B", "Pd", "Pd", "Pd", "Pd", "Pd", "Pd"], "cartesian_positions_angstrom": [[2.636, 4.746, -14.096], [5.251, 2.824, -14.027], [0.148, 6.593, -14.072], [2.613, 10.426, -14.037], [0.083, 0.766, -14.009], [5.271, 8.648, -13.928], [3.264, 2.907, -13.346], [5.957, 6.712, -13.251], [5.868, 0.997, -13.181], [0.634, 10.378, -13.202], [0.695, 4.717, -13.243], [3.238, 8.462, -13.148], [4.023, 6.63, -12.515], [1.32, 2.805, -12.558], [3.826, 1.074, -12.348], [1.32, 8.473, -12.377], [6.571, 4.917, -12.242], [6.521, 10.735, -12.079], [4.153, 10.133, -12.145], [3.992, 3.868, -11.6], [6.306, 2.062, -11.405], [1.589, 5.529, -11.481], [1.581, 11.053, -11.419], [6.458, 7.836, -11.422], [0.726, 1.526, -10.636], [3.839, 8.451, -10.388], [0.133, 9.448, -10.235], [3.786, 5.882, -10.235], [7.39, 6.052, -10.204], [4.0, 2.074, -10.115], [4.135, 11.09, -9.956], [7.877, 3.636, -9.585], [5.755, 9.493, -9.018], [6.001, 1.964, -8.9], [2.142, 9.614, -8.987], [1.795, 5.814, -8.906], [2.075, 1.92, -8.756], [5.619, 5.766, -8.741], [5.836, 11.503, -7.617], [5.753, 3.814, -7.451], [1.906, 7.734, -7.524], [1.855, 3.899, -7.484], [2.005, 11.48, -7.489], [5.733, 7.718, -7.443], [3.93, -0.0, -6.145], [3.808, 3.846, -6.116], [3.808, 7.695, -6.116], [0.036, -0.027, -6.158], [-0.028, 3.853, -6.087], [-0.006, 7.709, -6.127], [3.846, 1.923, -4.76], [3.846, 5.77, -4.76], [3.846, 9.616, -4.76], [0.0, 1.923, -4.76], [0.0, 5.77, -4.76], [0.0, 9.616, -4.76], [5.77, 9.616, -3.4], [5.77, 1.923, -3.4], [5.77, 5.77, -3.4], [1.923, 9.616, -3.4], [1.923, 1.923, -3.4], [1.923, 5.77, -3.4], [5.77, 11.539, -2.04], [5.77, 3.846, -2.04], [5.77, 7.693, -2.04], [1.923, 11.539, -2.04], [1.923, 3.846, -2.04], [1.923, 7.693, -2.04], [0.0, 7.693, -0.68], [0.0, 0.0, -0.68], [0.0, 3.846, -0.68], [3.846, 7.693, -0.68], [3.846, 0.0, -0.68], [3.846, 3.846, -0.68], [0.0, 9.616, 0.68], [0.0, 1.923, 0.68], [0.0, 5.77, 0.68], [3.846, 9.616, 0.68], [3.846, 1.923, 0.68], [3.846, 5.77, 0.68], [1.923, 5.77, 2.04], [1.923, 9.616, 2.04], [1.923, 1.923, 2.04], [5.77, 5.77, 2.04], [5.77, 9.616, 2.04], [5.77, 1.923, 2.04], [1.923, 7.693, 3.4], [1.923, 11.539, 3.4], [1.923, 3.846, 3.4], [5.77, 7.693, 3.4], [5.77, 11.539, 3.4], [5.77, 3.846, 3.4], [3.846, 3.846, 4.76], [3.846, 7.693, 4.76], [3.846, 0.0, 4.76], [0.0, 3.846, 4.76], [0.0, 7.693, 4.76], [0.0, 0.0, 4.76], [3.806, 5.765, 6.05], [3.867, 9.61, 6.123], [3.827, 1.937, 6.191], [7.692, 5.774, 6.129], [7.757, 9.603, 6.087], [7.67, 1.93, 6.172], [5.845, 9.563, 7.403], [5.69, 5.831, 7.406], [1.95, 9.583, 7.495], [1.958, 5.754, 7.483], [1.876, 1.945, 7.567], [5.754, 1.94, 7.587], [1.838, 11.501, 8.87], [5.828, 7.712, 8.845], [5.788, 11.37, 8.872], [2.072, 7.657, 8.894], [5.774, 4.094, 8.975], [1.842, 3.881, 8.986], [3.842, 5.665, 9.294], [5.514, 1.985, 10.02], [3.752, 10.903, 10.06], [0.106, 7.271, 10.105], [7.638, 4.873, 10.214], [4.075, 8.475, 10.247], [0.01, 11.117, 10.315], [3.644, 3.47, 10.496], [2.603, 7.106, 11.421], [5.455, 4.85, 11.495], [3.064, 1.276, 11.481], [0.356, 9.078, 11.6], [0.59, 2.996, 11.47], [5.587, 11.0, 11.611], [5.344, 8.11, 12.391], [5.456, 2.263, 12.724], [2.97, 10.031, 12.336], [0.197, 6.178, 12.392], [0.403, 0.362, 12.522], [2.852, 4.24, 12.596], [7.446, 2.287, 13.25], [7.292, 8.032, 13.276], [4.828, 9.915, 13.289], [2.344, 0.333, 13.255], [4.831, 4.18, 13.385], [2.217, 6.149, 13.278], [4.213, 6.121, 14.035], [1.601, 8.011, 14.044], [6.76, 9.908, 14.108], [6.836, 4.198, 14.063], [4.231, 0.233, 14.15], [1.704, 2.202, 14.098], [1.666, 10.846, 15.025], [1.655, 5.139, 15.076], [6.829, 1.289, 15.095], [4.194, 8.947, 15.077], [6.75, 7.047, 15.057], [4.232, 3.236, 15.165], [7.436, 10.952, 15.858], [7.394, 5.169, 15.858], [4.87, 1.326, 15.865], [2.241, 8.963, 15.844], [4.799, 7.057, 15.86], [2.25, 3.221, 15.875], [2.898, 1.316, 16.638], [2.865, 7.1, 16.673], [0.313, 3.295, 16.683], [5.482, 10.964, 16.649], [0.312, 9.048, 16.66], [5.458, 5.212, 16.689], [0.317, 0.388, 17.673], [0.294, 6.117, 17.679], [5.474, 2.311, 17.671], [2.914, 10.0, 17.601], [5.445, 8.07, 17.648], [2.88, 4.204, 17.658], [2.29, 0.33, 18.415], [2.24, 6.076, 18.464], [7.405, 2.283, 18.462], [4.87, 9.984, 18.411], [7.393, 8.03, 18.42], [4.833, 4.179, 18.448], [1.655, 2.205, 19.241], [1.648, 7.997, 19.206], [6.73, 4.121, 19.399], [4.243, 0.314, 19.235], [6.806, 9.908, 19.262], [4.202, 6.052, 19.22]]}, "structure_relaxed_in_r2scan": {"lattice_angstrom": [[7.693, 0.0, 0.0], [0.0, 11.539, 0.0], [1.576, 4.272, 34.242]], "species": ["Pd", "Pd", "Pd", "Pd", "Pd", "Pd", "B", "B", "B", "B", "B", "B", "Pd", "Pd", "Pd", "Pd", "Pd", "Pd", "Si", "Pd", "Pd", "Pd", "Pd", "Pd", "Si", "Pd", "Si", "Si", "Si", "Si", "Pd", "Pd", "Si", "Si", "Si", "Si", "Si", "Si", "Si", "Si", "Si", "Si", "Si", "Si", "Si", "Si", "Si", "Si", "Si", "Si", "Si", "Si", "Si", "Si", "Si", "Si", "Si", "Si", "Si", "Si", "Si", "Si", "Si", "Si", "Si", "Si", "Si", "Si", "Si", "Si", "Si", "Si", "Si", "Si", "Si", "Si", "Si", "Si", "Si", "Si", "Si", "Si", "Si", "Si", "Si", "Si", "Si", "Si", "Si", "Si", "Si", "Si", "Si", "Si", "Si", "Si", "Si", "Si", "Si", "Si", "Si", "Si", "Si", "Si", "Si", "Si", "Si", "Si", "Si", "Si", "Si", "Si", "Si", "Si", "Si", "Si", "Pd", "Pd", "Si", "Si", "Si", "Si", "Si", "Si", "Pd", "Pd", "Pd", "Pd", "Pd", "Pd", "Pd", "Pd", "Pd", "Pd", "Pd", "Pd", "B", "B", "B", "B", "B", "B", "Pd", "Pd", "Pd", "Pd", "Pd", "Pd", "Pd", "Pd", "Pd", "Pd", "Pd", "Pd", "B", "B", "B", "B", "B", "B", "Pd", "Pd", "Pd", "Pd", "Pd", "Pd", "Pd", "Pd", "Pd", "Pd", "Pd", "Pd", "B", "B", "B", "B", "B", "B", "Pd", "Pd", "Pd", "Pd", "Pd", "Pd"], "cartesian_positions_angstrom": [[2.624, 4.703, -14.094], [5.222, 2.819, -14.036], [0.13, 6.578, -14.063], [2.598, 10.395, -14.034], [0.064, 0.729, -14.046], [5.256, 8.6, -13.956], [3.243, 2.873, -13.292], [5.93, 6.665, -13.23], [5.873, 1.008, -13.196], [0.619, 10.341, -13.192], [0.685, 4.692, -13.23], [3.249, 8.462, -13.154], [3.988, 6.622, -12.497], [1.265, 2.753, -12.574], [3.857, 1.047, -12.33], [1.333, 8.46, -12.357], [6.572, 4.908, -12.216], [6.516, 10.751, -12.079], [4.17, 10.134, -12.157], [3.993, 3.842, -11.582], [6.297, 2.089, -11.427], [1.581, 5.515, -11.492], [1.565, 11.057, -11.421], [6.448, 7.838, -11.45], [0.679, 1.507, -10.612], [3.797, 8.452, -10.403], [0.106, 9.436, -10.256], [3.773, 5.848, -10.225], [7.407, 6.081, -10.184], [4.023, 2.058, -10.07], [4.136, 11.07, -9.934], [7.925, 3.636, -9.632], [5.748, 9.508, -8.986], [6.044, 1.988, -8.898], [2.128, 9.621, -8.987], [1.781, 5.794, -8.917], [2.073, 1.923, -8.769], [5.608, 5.792, -8.748], [5.838, 11.526, -7.609], [5.765, 3.837, -7.454], [1.921, 7.724, -7.547], [1.846, 3.891, -7.48], [2.007, 11.486, -7.49], [5.731, 7.732, -7.434], [3.931, 0.002, -6.142], [3.81, 3.847, -6.127], [3.807, 7.697, -6.113], [0.037, -0.027, -6.157], [-0.028, 3.856, -6.079], [0.007, 7.712, -6.136], [3.846, 1.923, -4.76], [3.846, 5.77, -4.76], [3.846, 9.616, -4.76], [0.0, 1.923, -4.76], [0.0, 5.77, -4.76], [0.0, 9.616, -4.76], [5.77, 9.616, -3.4], [5.77, 1.923, -3.4], [5.77, 5.77, -3.4], [1.923, 9.616, -3.4], [1.923, 1.923, -3.4], [1.923, 5.77, -3.4], [5.77, 11.539, -2.04], [5.77, 3.846, -2.04], [5.77, 7.693, -2.04], [1.923, 11.539, -2.04], [1.923, 3.846, -2.04], [1.923, 7.693, -2.04], [0.0, 7.693, -0.68], [0.0, 0.0, -0.68], [0.0, 3.846, -0.68], [3.846, 7.693, -0.68], [3.846, 0.0, -0.68], [3.846, 3.846, -0.68], [0.0, 9.616, 0.68], [0.0, 1.923, 0.68], [0.0, 5.77, 0.68], [3.846, 9.616, 0.68], [3.846, 1.923, 0.68], [3.846, 5.77, 0.68], [1.923, 5.77, 2.04], [1.923, 9.616, 2.04], [1.923, 1.923, 2.04], [5.77, 5.77, 2.04], [5.77, 9.616, 2.04], [5.77, 1.923, 2.04], [1.923, 7.693, 3.4], [1.923, 11.539, 3.4], [1.923, 3.846, 3.4], [5.77, 7.693, 3.4], [5.77, 11.539, 3.4], [5.77, 3.846, 3.4], [3.846, 3.846, 4.76], [3.846, 7.693, 4.76], [3.846, 0.0, 4.76], [0.0, 3.846, 4.76], [0.0, 7.693, 4.76], [0.0, 0.0, 4.76], [3.781, 5.765, 6.05], [3.872, 9.609, 6.132], [3.814, 1.935, 6.188], [7.682, 5.778, 6.144], [7.758, 9.604, 6.087], [7.655, 1.926, 6.168], [5.855, 9.572, 7.422], [5.663, 5.849, 7.403], [1.947, 9.566, 7.499], [1.941, 5.739, 7.511], [1.858, 1.931, 7.562], [5.738, 1.942, 7.577], [1.837, 11.485, 8.866], [5.816, 7.719, 8.852], [5.792, 11.392, 8.883], [2.082, 7.663, 8.918], [5.749, 4.096, 8.944], [1.819, 3.833, 8.996], [3.804, 5.663, 9.326], [5.494, 1.985, 10.002], [3.76, 10.907, 10.07], [0.086, 7.258, 10.082], [7.6, 4.852, 10.176], [4.08, 8.485, 10.239], [0.019, 11.18, 10.332], [3.618, 3.469, 10.489], [2.589, 7.167, 11.438], [5.465, 4.844, 11.476], [3.073, 1.293, 11.501], [0.381, 9.094, 11.57], [0.619, 3.038, 11.479], [5.609, 11.021, 11.605], [5.344, 8.096, 12.381], [5.5, 2.25, 12.692], [2.977, 10.053, 12.326], [0.182, 6.199, 12.352], [0.39, 0.374, 12.549], [2.878, 4.216, 12.61], [7.474, 2.297, 13.259], [7.315, 8.053, 13.25], [4.837, 9.92, 13.275], [2.338, 0.343, 13.261], [4.864, 4.18, 13.362], [2.248, 6.147, 13.256], [4.23, 6.113, 14.034], [1.61, 8.014, 14.045], [6.76, 9.898, 14.105], [6.858, 4.2, 14.051], [4.241, 0.248, 14.125], [1.707, 2.201, 14.122], [1.68, 10.849, 15.024], [1.67, 5.136, 15.05], [6.823, 1.294, 15.092], [4.209, 8.939, 15.058], [6.764, 7.037, 15.031], [4.258, 3.215, 15.133], [7.44, 10.94, 15.846], [7.416, 5.171, 15.848], [4.865, 1.3, 15.87], [2.265, 8.968, 15.834], [4.822, 7.053, 15.85], [2.282, 3.244, 15.865], [2.907, 1.339, 16.651], [2.892, 7.104, 16.669], [0.333, 3.298, 16.68], [5.488, 10.96, 16.643], [0.33, 9.046, 16.649], [5.482, 5.207, 16.691], [0.335, 0.385, 17.642], [0.318, 6.13, 17.653], [5.465, 2.32, 17.662], [2.931, 10.01, 17.591], [5.465, 8.084, 17.621], [2.9, 4.225, 17.639], [2.298, 0.322, 18.415], [2.26, 6.089, 18.446], [7.402, 2.267, 18.434], [4.884, 9.98, 18.414], [7.411, 8.03, 18.411], [4.847, 4.193, 18.456], [1.655, 2.206, 19.234], [1.662, 8.001, 19.199], [6.747, 4.094, 19.402], [4.253, 0.304, 19.24], [6.82, 9.896, 19.272], [4.218, 6.055, 19.234]]}}, {"contact_face": "(010)", "contact_strains_percent": [4.7, -4.7], "area_angstrom2": 88.8, "formula": "B24Pd64Si96", "electron_barrier_eV": 0.59, "hole_barrier_eV": 0.52, "interface_energy_J_per_m2": 0.09, "depth_of_the_deepest_atom_whose_bonding_differs_from_the_bulks_angstrom": 4.1, "k_mesh": [6, 2, 1], "largest_force_eV_per_angstrom": 0.062, "relaxation_settled": true, "thickest_mixed_layer_angstrom": 1.2, "contact_atoms": 88, "contact_atoms_over_3.6_angstrom_from_the_semiconductors": 53, "structure_from_the_learned_potential": {"lattice_angstrom": [[3.846, 3.846, 0.0], [-11.539, 11.539, 0.0], [-5.301, 4.792, 34.276]], "species": ["Pd", "Pd", "Pd", "Pd", "Pd", "Pd", "B", "B", "B", "B", "B", "B", "Pd", "Pd", "Pd", "Pd", "Pd", "Pd", "Pd", "Pd", "Pd", "Pd", "Pd", "Pd", "Si", "Si", "Si", "Si", "Si", "Si", "Pd", "Pd", "Si", "Si", "Si", "Si", "Si", "Si", "Si", "Si", "Si", "Si", "Si", "Si", "Si", "Si", "Si", "Si", "Si", "Si", "Si", "Si", "Si", "Si", "Si", "Si", "Si", "Si", "Si", "Si", "Si", "Si", "Si", "Si", "Si", "Si", "Si", "Si", "Si", "Si", "Si", "Si", "Si", "Si", "Si", "Si", "Si", "Si", "Si", "Si", "Si", "Si", "Si", "Si", "Si", "Si", "Si", "Si", "Si", "Si", "Si", "Si", "Si", "Si", "Si", "Si", "Si", "Si", "Si", "Si", "Si", "Si", "Si", "Si", "Si", "Si", "Si", "Si", "Si", "Si", "Si", "Si", "Si", "Si", "Si", "Pd", "Si", "Pd", "Si", "Si", "Si", "Si", "Si", "Si", "Pd", "Pd", "Pd", "Pd", "Pd", "Pd", "Pd", "Pd", "Pd", "Pd", "Pd", "Pd", "B", "B", "B", "B", "B", "B", "Pd", "Pd", "Pd", "Pd", "Pd", "Pd", "Pd", "Pd", "Pd", "Pd", "Pd", "Pd", "B", "B", "B", "B", "B", "B", "Pd", "Pd", "Pd", "Pd", "Pd", "Pd", "Pd", "Pd", "Pd", "Pd", "Pd", "Pd", "B", "B", "B", "B", "B", "B", "Pd", "Pd", "Pd", "Pd", "Pd", "Pd"], "cartesian_positions_angstrom": [[-5.422, 7.858, -14.15], [-2.255, 7.148, -14.173], [-7.959, 12.96, -14.009], [0.264, 1.973, -13.982], [0.924, 6.437, -14.06], [-4.667, 12.378, -14.015], [-4.053, 6.413, -13.418], [-9.77, 12.172, -13.21], [-6.466, 11.612, -13.232], [-3.33, 10.854, -13.318], [2.297, 5.019, -13.118], [-0.917, 5.786, -13.246], [-7.714, 15.224, -12.355], [-1.903, 9.408, -12.601], [-5.078, 10.088, -12.479], [-8.181, 10.87, -12.308], [-2.746, 4.999, -12.494], [0.351, 4.269, -12.441], [-9.632, 13.325, -11.452], [-3.834, 7.51, -11.555], [-1.861, 2.416, -11.43], [-6.006, 12.612, -11.414], [-6.722, 7.807, -11.413], [-0.902, 7.024, -11.481], [-7.618, 13.968, -10.317], [-7.748, 9.566, -10.347], [-3.926, 5.423, -10.379], [-3.862, 9.62, -10.372], [0.129, 3.079, -10.369], [0.04, 5.408, -10.032], [-0.067, 0.866, -9.607], [-7.744, 11.73, -9.301], [-2.035, 5.775, -8.939], [-5.775, 9.62, -8.945], [-9.578, 13.539, -8.875], [-1.955, 9.597, -8.957], [-5.735, 13.43, -8.842], [-1.936, 2.067, -8.768], [-1.968, 7.694, -7.544], [-5.758, 7.681, -7.555], [-9.626, 11.547, -7.501], [-1.948, 3.952, -7.431], [1.985, 3.9, -7.498], [-5.749, 11.498, -7.464], [-7.647, 7.688, -6.132], [-7.684, 11.538, -6.11], [-3.898, 3.849, -6.13], [-3.859, 7.692, -6.143], [-11.53, 11.536, -6.099], [0.011, 3.859, -6.13], [-7.693, 9.616, -4.76], [-7.693, 13.462, -4.76], [-3.846, 5.77, -4.76], [-3.846, 9.616, -4.76], [0.0, 1.923, -4.76], [0.0, 5.77, -4.76], [-5.77, 5.77, -3.4], [-5.77, 9.616, -3.4], [-1.923, 1.923, -3.4], [-1.923, 5.77, -3.4], [-9.616, 9.616, -3.4], [-9.616, 13.462, -3.4], [-5.77, 7.693, -2.04], [-5.77, 11.539, -2.04], [-1.923, 3.846, -2.04], [-1.923, 7.693, -2.04], [-9.616, 11.539, -2.04], [1.923, 3.846, -2.04], [-3.846, 3.846, -0.68], [-3.846, 7.693, -0.68], [-11.539, 11.539, -0.68], [0.0, 3.846, -0.68], [-7.693, 7.693, -0.68], [-7.693, 11.539, -0.68], [-3.846, 5.77, 0.68], [-3.846, 9.616, 0.68], [0.0, 1.923, 0.68], [0.0, 5.77, 0.68], [-7.693, 9.616, 0.68], [-7.693, 13.462, 0.68], [-1.923, 1.923, 2.04], [-1.923, 5.77, 2.04], [-9.616, 9.616, 2.04], [-9.616, 13.462, 2.04], [-5.77, 5.77, 2.04], [-5.77, 9.616, 2.04], [-1.923, 3.846, 3.4], [-1.923, 7.693, 3.4], [-9.616, 11.539, 3.4], [1.923, 3.846, 3.4], [-5.77, 7.693, 3.4], [-5.77, 11.539, 3.4], [-11.539, 11.539, 4.76], [0.0, 3.846, 4.76], [-7.693, 7.693, 4.76], [-7.693, 11.539, 4.76], [-3.846, 3.846, 4.76], [-3.846, 7.693, 4.76], [0.036, 1.925, 6.134], [-0.021, 5.784, 6.123], [-7.706, 9.606, 6.132], [-7.674, 13.47, 6.184], [-3.889, 5.773, 6.08], [-3.865, 9.598, 6.112], [-5.785, 9.453, 7.461], [-1.988, 5.846, 7.419], [-1.913, 2.046, 7.465], [-1.938, 9.6, 7.453], [1.934, 2.021, 7.561], [-5.732, 13.321, 7.551], [-5.678, 11.331, 8.782], [-2.0, 7.719, 8.815], [-2.073, 4.023, 8.835], [-5.774, 7.585, 8.893], [1.897, 4.024, 8.884], [-0.212, 2.568, 9.342], [-9.442, 10.53, 9.658], [-9.347, 12.865, 9.803], [-0.099, 7.213, 10.09], [-0.114, 4.825, 10.236], [-3.84, 11.28, 10.257], [-3.843, 7.584, 10.232], [-7.32, 11.617, 10.407], [-0.12, 0.392, 10.395], [-7.131, 13.839, 11.431], [-8.011, 9.55, 11.442], [-1.675, 8.497, 11.422], [1.453, 3.5, 11.506], [-2.112, 4.146, 11.463], [-4.835, 9.257, 11.541], [-3.584, 6.562, 12.329], [-0.115, 6.022, 12.364], [-6.693, 7.188, 12.449], [-0.681, 1.638, 12.375], [-9.262, 12.287, 12.561], [-6.093, 11.548, 12.58], [-1.679, 7.32, 13.132], [-4.881, 7.968, 13.261], [1.05, 2.343, 13.263], [-8.099, 8.514, 13.334], [-7.445, 12.968, 13.39], [-2.193, 3.016, 13.239], [2.876, 3.084, 13.983], [-0.382, 3.77, 14.012], [-3.06, 8.699, 14.042], [-3.722, 4.307, 14.026], [-9.471, 9.962, 14.114], [-6.31, 9.292, 14.148], [-7.532, 11.913, 15.17], [-4.366, 11.198, 15.084], [0.878, 1.173, 15.058], [-1.784, 6.201, 14.926], [1.514, 5.674, 14.973], [-4.999, 6.784, 15.025], [-9.356, 11.158, 15.851], [-6.146, 10.415, 15.913], [2.886, 4.257, 15.776], [-3.551, 5.422, 15.833], [-0.315, 4.909, 15.807], [-2.93, 9.804, 15.855], [-7.332, 14.308, 16.59], [-7.97, 9.668, 16.656], [1.088, 3.496, 16.613], [-1.488, 8.457, 16.674], [-2.093, 4.098, 16.675], [-4.714, 9.034, 16.724], [-9.232, 12.355, 17.6], [-6.025, 11.582, 17.657], [-0.842, 1.555, 17.581], [-3.416, 6.554, 17.637], [-0.175, 6.01, 17.612], [-6.642, 7.11, 17.645], [-7.409, 13.098, 18.337], [-8.063, 8.512, 18.43], [0.954, 2.311, 18.378], [-1.622, 7.351, 18.477], [-2.224, 2.938, 18.463], [-4.865, 7.894, 18.508], [2.774, 3.04, 19.137], [-9.454, 10.008, 19.114], [-0.404, 3.723, 19.257], [-3.081, 8.671, 19.365], [-3.651, 4.279, 19.32], [-6.309, 9.303, 19.283]]}, "structure_relaxed_in_r2scan": {"lattice_angstrom": [[3.846, 3.846, 0.0], [-11.539, 11.539, 0.0], [-5.321, 4.776, 34.271]], "species": ["Pd", "Pd", "Pd", "Pd", "Pd", "Pd", "B", "B", "B", "B", "B", "B", "Pd", "Pd", "Pd", "Pd", "Pd", "Pd", "Pd", "Pd", "Pd", "Pd", "Pd", "Pd", "Si", "Si", "Si", "Si", "Si", "Si", "Pd", "Pd", "Si", "Si", "Si", "Si", "Si", "Si", "Si", "Si", "Si", "Si", "Si", "Si", "Si", "Si", "Si", "Si", "Si", "Si", "Si", "Si", "Si", "Si", "Si", "Si", "Si", "Si", "Si", "Si", "Si", "Si", "Si", "Si", "Si", "Si", "Si", "Si", "Si", "Si", "Si", "Si", "Si", "Si", "Si", "Si", "Si", "Si", "Si", "Si", "Si", "Si", "Si", "Si", "Si", "Si", "Si", "Si", "Si", "Si", "Si", "Si", "Si", "Si", "Si", "Si", "Si", "Si", "Si", "Si", "Si", "Si", "Si", "Si", "Si", "Si", "Si", "Si", "Si", "Si", "Si", "Si", "Si", "Si", "Si", "Pd", "Si", "Pd", "Si", "Si", "Si", "Si", "Si", "Si", "Pd", "Pd", "Pd", "Pd", "Pd", "Pd", "Pd", "Pd", "Pd", "Pd", "Pd", "Pd", "B", "B", "B", "B", "B", "B", "Pd", "Pd", "Pd", "Pd", "Pd", "Pd", "Pd", "Pd", "Pd", "Pd", "Pd", "Pd", "B", "B", "B", "B", "B", "B", "Pd", "Pd", "Pd", "Pd", "Pd", "Pd", "Pd", "Pd", "Pd", "Pd", "Pd", "Pd", "B", "B", "B", "B", "B", "B", "Pd", "Pd", "Pd", "Pd", "Pd", "Pd"], "cartesian_positions_angstrom": [[-5.406, 7.853, -14.161], [-2.23, 7.161, -14.18], [-7.948, 12.964, -13.99], [0.287, 2.006, -13.983], [0.939, 6.456, -14.068], [-4.682, 12.389, -14.012], [-4.032, 6.439, -13.398], [-9.774, 12.18, -13.201], [-6.484, 11.596, -13.219], [-3.324, 10.887, -13.308], [2.316, 5.045, -13.13], [-0.894, 5.801, -13.25], [-7.723, 15.227, -12.379], [-1.897, 9.458, -12.555], [-5.074, 10.091, -12.489], [-8.22, 10.861, -12.317], [-2.735, 5.025, -12.484], [0.341, 4.293, -12.417], [-9.672, 13.382, -11.472], [-3.783, 7.546, -11.553], [-1.817, 2.414, -11.443], [-6.024, 12.608, -11.405], [-6.752, 7.882, -11.421], [-0.872, 7.058, -11.497], [-7.648, 13.952, -10.354], [-7.776, 9.624, -10.326], [-3.952, 5.44, -10.385], [-3.889, 9.679, -10.369], [0.117, 3.112, -10.307], [0.04, 5.441, -10.042], [-0.081, 0.838, -9.658], [-7.648, 11.768, -9.218], [-2.052, 5.772, -8.946], [-5.768, 9.61, -8.926], [-9.598, 13.505, -8.893], [-1.978, 9.598, -8.951], [-5.744, 13.413, -8.818], [-1.929, 2.058, -8.778], [-1.972, 7.69, -7.546], [-5.762, 7.678, -7.543], [-9.648, 11.546, -7.495], [-1.945, 3.942, -7.44], [1.974, 3.884, -7.51], [-5.746, 11.49, -7.432], [-7.644, 7.683, -6.12], [-7.7, 11.536, -6.107], [-3.896, 3.849, -6.133], [-3.86, 7.692, -6.139], [-11.547, 11.529, -6.098], [0.016, 3.86, -6.134], [-7.693, 9.616, -4.76], [-7.693, 13.462, -4.76], [-3.846, 5.77, -4.76], [-3.846, 9.616, -4.76], [0.0, 1.923, -4.76], [0.0, 5.77, -4.76], [-5.77, 5.77, -3.4], [-5.77, 9.616, -3.4], [-1.923, 1.923, -3.4], [-1.923, 5.77, -3.4], [-9.616, 9.616, -3.4], [-9.616, 13.462, -3.4], [-5.77, 7.693, -2.04], [-5.77, 11.539, -2.04], [-1.923, 3.846, -2.04], [-1.923, 7.693, -2.04], [-9.616, 11.539, -2.04], [1.923, 3.846, -2.04], [-3.846, 3.846, -0.68], [-3.846, 7.693, -0.68], [-11.539, 11.539, -0.68], [0.0, 3.846, -0.68], [-7.693, 7.693, -0.68], [-7.693, 11.539, -0.68], [-3.846, 5.77, 0.68], [-3.846, 9.616, 0.68], [0.0, 1.923, 0.68], [0.0, 5.77, 0.68], [-7.693, 9.616, 0.68], [-7.693, 13.462, 0.68], [-1.923, 1.923, 2.04], [-1.923, 5.77, 2.04], [-9.616, 9.616, 2.04], [-9.616, 13.462, 2.04], [-5.77, 5.77, 2.04], [-5.77, 9.616, 2.04], [-1.923, 3.846, 3.4], [-1.923, 7.693, 3.4], [-9.616, 11.539, 3.4], [1.923, 3.846, 3.4], [-5.77, 7.693, 3.4], [-5.77, 11.539, 3.4], [-11.539, 11.539, 4.76], [0.0, 3.846, 4.76], [-7.693, 7.693, 4.76], [-7.693, 11.539, 4.76], [-3.846, 3.846, 4.76], [-3.846, 7.693, 4.76], [0.023, 1.916, 6.135], [-0.028, 5.783, 6.127], [-7.702, 9.607, 6.125], [-7.656, 13.463, 6.172], [-3.881, 5.774, 6.085], [-3.862, 9.603, 6.109], [-5.783, 9.465, 7.454], [-1.987, 5.844, 7.443], [-1.93, 2.025, 7.466], [-1.936, 9.614, 7.448], [1.953, 2.031, 7.525], [-5.725, 13.34, 7.548], [-5.686, 11.348, 8.766], [-2.005, 7.74, 8.818], [-2.071, 4.011, 8.846], [-5.797, 7.603, 8.89], [1.898, 4.003, 8.906], [-0.18, 2.565, 9.268], [-9.438, 10.592, 9.65], [-9.303, 12.945, 9.789], [-0.096, 7.21, 10.083], [-0.13, 4.837, 10.204], [-3.856, 11.284, 10.246], [-3.856, 7.6, 10.224], [-7.314, 11.605, 10.406], [-0.102, 0.427, 10.396], [-7.143, 13.871, 11.427], [-8.026, 9.565, 11.436], [-1.673, 8.48, 11.435], [1.39, 3.503, 11.495], [-2.105, 4.151, 11.459], [-4.771, 9.287, 11.557], [-3.589, 6.554, 12.326], [-0.141, 6.042, 12.347], [-6.673, 7.221, 12.422], [-0.71, 1.595, 12.394], [-9.268, 12.289, 12.528], [-6.116, 11.562, 12.583], [-1.676, 7.325, 13.157], [-4.869, 7.959, 13.265], [1.025, 2.323, 13.258], [-8.091, 8.539, 13.311], [-7.448, 12.995, 13.373], [-2.194, 2.999, 13.222], [2.84, 3.072, 13.989], [-0.384, 3.78, 13.976], [-3.061, 8.716, 14.036], [-3.705, 4.309, 14.013], [-9.468, 9.964, 14.14], [-6.295, 9.296, 14.144], [-7.53, 11.926, 15.161], [-4.356, 11.202, 15.057], [0.879, 1.157, 15.055], [-1.786, 6.205, 14.931], [1.523, 5.649, 14.941], [-4.985, 6.78, 15.012], [-9.342, 11.169, 15.86], [-6.13, 10.428, 15.896], [2.886, 4.237, 15.786], [-3.554, 5.397, 15.831], [-0.314, 4.898, 15.783], [-2.921, 9.806, 15.847], [-7.323, 14.304, 16.599], [-7.949, 9.675, 16.654], [1.075, 3.49, 16.612], [-1.489, 8.484, 16.704], [-2.091, 4.099, 16.682], [-4.705, 9.052, 16.723], [-9.23, 12.358, 17.605], [-6.02, 11.602, 17.637], [-0.848, 1.554, 17.569], [-3.411, 6.569, 17.615], [-0.178, 6.026, 17.572], [-6.635, 7.132, 17.621], [-7.408, 13.109, 18.342], [-8.062, 8.516, 18.428], [0.95, 2.313, 18.376], [-1.621, 7.332, 18.483], [-2.234, 2.92, 18.458], [-4.859, 7.895, 18.495], [2.764, 3.038, 19.155], [-9.454, 10.01, 19.13], [-0.414, 3.705, 19.264], [-3.079, 8.664, 19.376], [-3.658, 4.256, 19.34], [-6.307, 9.308, 19.279]]}}], "notes_on_the_results": {"notes": ["in 2 of its 4 cells the two crystals have mixed, so the interface isn't abrupt: the barrier there is that of the mixed layer found, and not of the contact's own crystal and face, and the interface energy includes the heat of that reaction, as far as this thin cell and short search let it go", "the search could add or remove atoms at the chemical potentials given, as if from a reservoir, and the interface energy includes what that gained; had the two crystals been their only source, with pure elements left over, the same cells would give 0.36 J/m², or less if those elements reacted in turn"]}, "run_times": ["structure search with the learned potential PET-MAD, 7 runs (124 to 235 atoms): 501 to 1,109 s each on 16 vCPUs (AMD EPYC).", "r²SCAN relaxation in our DFT code, 4 runs (124 to 184 atoms): 66 to 302 s each on 16 vCPUs (AMD EPYC).", "r²SCAN single point in our DFT code (124 atoms): 332 s on 16 vCPUs (AMD EPYC).", "r²SCAN single point in our DFT code, 3 runs (154 to 184 atoms): 135 to 258 s each on 16 vCPUs (AMD EPYC, Intel Xeon)."]}